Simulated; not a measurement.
{"formula": "MnPS3", "space_group": "C2/m", "property": "relaxed structure and ground state", "method": {"name": "rev-vdW-DF2", "program": "VASP 6.6.1", "in_general": "The crystal is relaxed with density functional theory in VASP, a plane-wave PAW code, using rev-vdW-DF2, a nonlocal van der Waals functional, with spin. DFT starts from a learned potential's guess (PET-MAD or PET-OMat) where that lies near the starting structure, and from the starting structure too where the guess goes far. A few collinear magnetic orders are tried wherever a moment survives, and the relaxation keeps the starting symmetry unless such an order lowers it. All this is at 0 K, for perfectly ordered crystals, without zero-point energy, spin–orbit coupling or a Hubbard U. VASP gives the energies, forces and stresses, and our own optimiser moves the atoms and the cell, with the stress corrected for the finite cutoff.", "caveats": ["This functional's exchange is a GGA's, which makes a magnetic insulator's gap far too narrow, or closes it. In our test rev-vdW-DF2 gave NiCl₂ 1.0 eV, where HSE06 gave 4.2."]}, "notes": ["This functional's exchange is a GGA's, which makes a magnetic insulator's gap far too narrow, or closes it. In our test rev-vdW-DF2 gave NiCl₂ 1.0 eV, where HSE06 gave 4.2."], "structure": {"cell": {"a": 6.009, "b": 10.42, "c": 6.723, "beta": 107.15}, "sites": [["Mn", "4g", 0, 0.1677, 0], ["P", "4i", 0.443, 0, 0.8279], ["S", "4i", 0.2518, 0, 0.2495], ["S", "8j", 0.2479, 0.3351, 0.2515]], "relaxed_in": "rev-vdW-DF2", "starting_structure": "a calculated one from the Materials Project", "before_relaxation": {"space_group": "C2/m", "cell": {"a": 6.076, "b": 10.515, "c": 7.053, "beta": 106.48}, "sites": [["Mn", "4g", 0, 0.1668, 0], ["P", "4i", 0.4462, 0, 0.8378], ["S", "4i", 0.2564, 0, 0.2391], ["S", "8j", 0.2405, 0.3387, 0.2391]]}}, "values": {"volume_Å3_per_atom": 20.11, "density_g_per_cm3": 3.01, "formation_energy_eV_per_atom": -0.425, "band_gap_eV": 1.01, "least_direct_gap_eV": 1.12, "magnetic_order": "antiferromagnetic", "net_spin_moment_μB_per_formula_unit": 0.0, "largest_atomic_spin_moment_μB": 4.13}, "notes_on_the_results": {"notes": ["Relaxed MnPS₃: space group C2/m, 10 atoms in the primitive cell, 20.11 Å³ per atom, 3.01 g/cm³", "Neighbours: Mn has 6 S at 2.58 Å [MnS₆ octahedron, angles 85 to 96°]. P has 3 S at 2.05 Å and 1 P at 2.21 Å. S1 has 1 P at 2.05 Å and 2 Mn at 2.58 Å. S2 has 1 P at 2.05 Å and 2 Mn at 2.58 Å. The shortest Mn–Mn distance is 3.46 Å.", "The strongest bonds, judged by their lengths, form layers, and the shortest contact between those is P–S at 3.72 Å.", "Formation energy: −0.425 eV per atom, from antiferromagnetic γ-Mn (space group I4/mmm, not its usual form), black P (space group Cmce; measured enthalpies usually start from red P or else from white P, which lies higher) and orthorhombic S₈ (space group Fddd).", "Magnetism: antiferromagnetic, with no net moment. Spins are opposed in all of the Mn–Mn pairs at 3.46 Å and in all at 3.50 Å. The spins form alternating (010) layers, 1.7 to 3.5 Å apart. The moments within atomic spheres, whose radii are about 0.4 of each atom's shortest bond and so grow with it, are Mn ±4.13 μB.", "This is the lowest state found from 12 collinear starts. On the structure relaxed from parallel spins, rougher runs with fewer k-points give the states these energies in meV per Mn, by the share of Mn–Mn pairs that are opposed: this order (all at 3.48 Å, all at 3.50 Å and half at 6.74 Å), −102; half at 3.48 Å, none at 3.50 Å and 1/4 at 6.74 Å, −64; half at 3.48 Å, none at 3.50 Å and 3/4 at 6.74 Å, −63; none at 3.48 Å, all at 3.50 Å and none at 6.74 Å, −62; parallel, 0. With each relaxed and with the full k-points, this state lies 105 meV per Mn below parallel spins. The list leaves out further states, from −62 up. In the list, the state at 0 is a metal.", "Band gap (rev-vdW-DF2): 1.01 eV, indirect, from the zone-boundary point k = (0, 1, 0) to a point near k = (0.64, 0, −0.38). The least direct gap is 1.12 eV, at a point near k = (0.57, 0, −0.61). Here k is in the reciprocal axes of the conventional cell."]}, "run_times": {"this_calculation": ["VASP, rev-vdW-DF2 single point, 6 runs (10 atoms, spin-polarised, light settings): from 57 s (120 k-points) to 2.7 min (180 k-points) on 16 vCPUs, summing to 11 min.", "VASP, rev-vdW-DF2 single point, 10 runs (20 atoms, spin-polarised, light settings): from 1.8 min (60 k-points) to 5.0 min (80 k-points) on 32 vCPUs, summing to 36 min.", "The learned potential PET-OMat, finite-difference Hessian to precondition DFT's relaxation, 5 runs (10 atoms): 9 to 14 s each on 4 vCPUs (AMD EPYC), summing to 57 s.", "VASP, rev-vdW-DF2 relaxation, 5 runs (10 atoms, spin-polarised): from 3.5 min (3×3×3 k-mesh, 4 steps) to 18 min (100 k-points, 10 steps) on 16 vCPUs, summing to 46 min.", "VASP, rev-vdW-DF2 single point with band energies (10 atoms, 100 k-points, bands at 178 k-points, spin-polarised): 4.7 min on 16 vCPUs (Intel Xeon).", "Together these used 36 vCPU-hours."]}}